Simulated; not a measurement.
{"formula": "ZrTaSn", "space_group": "P4/nmm", "property": "Mössbauer parameters", "of": {"nucleus": "119Sn"}, "method": {"name": "r²SCAN", "program": "dft", "known_error": "In our tests its isomer shifts missed 27 measured ones by 0.12 mm/s on average, and its splittings were typically a quarter off, and too large for tin(II)."}, "notes": ["The parameters are for atoms at rest. Velocities are for the γ ray of 23.87 keV. The splitting has the sign of eQVzz, for the excited level's tabulated quadrupole moment Q of −132 mb (Stone, IAEA, INDC(NDS)-0833, 2021).", "The isomer shift is against CaSnO₃ or SnO₂, from the density at the nucleus by a straight line that is fitted to the measured shifts of 27 sites. How well it ranks similar crystals hasn't been tested.", "Spin–orbit coupling is left out, which can move the gradients at and beside Ta and Sn. In our tests it moved some heavy elements' by next to nothing, and Bi's in Bi₂Se₃ by over half."], "structure": {"origin_choice": 2, "cell": {"a": 4.009, "c": 7.888}, "sites": [["Zr", "2c", 0.25, 0.25, 0.3595], ["Ta", "2a", 0.75, 0.25, 0], ["Sn", "2c", 0.25, 0.25, 0.7342]], "relaxed_in": "r²SCAN", "starting_structure": "a guess, made by putting other elements into a known structure and scaling its cell"}, "values": {"sites": {"Sn": {"isomer_shift_mm_per_s": 1.59, "quadrupole_splitting_mm_per_s": 0.34, "Vzz_1e21_V_per_m2": -4.06, "asymmetry": 0, "Vzz_axis": "along c (towards a neighbouring Zr)"}}}, "ground_state": {"method": "r²SCAN", "program": "dft", "energy_above_hull_meV_per_atom": 41, "magnetic_order": "none"}, "notes_on_the_results": {"notes": ["By Löwdin's projections, Sn's valence shell holds 1.29 s and 3.19 p electrons, of which the p orbital along the axis of Vzz holds 1.11 electrons, and the two across it 1.04 each on average. These counts move charge from anions to cations, so they compare only between sites with like neighbours, and to about 0.03 electron. In our tests an imbalance of under 0.2 electron followed the gradient poorly. In a few test crystals an s electron was worth about +3.6 mm/s of shift, and a p electron −0.4."]}, "run_times": {"this_property": ["r²SCAN single point with electric field gradients (6 atoms, 3,150 k-points): 13 s on 16 vCPUs (Intel Xeon).", "r²SCAN single point with electric field gradients (6 atoms, 1,440 k-points): 38 s on 4 vCPUs (Intel Xeon).", "r²SCAN single point (6 atoms, 720 k-points): 25 s on 4 vCPUs (Intel Xeon).", "Together these used 7.7 vCPU-minutes."]}}